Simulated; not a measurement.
{"property": "hyperfine couplings of a paramagnetic defect, as ESR and ENDOR would see them", "host": "cubic BN", "formula": "BN", "defect": "Cr on a site of B", "symbol": "Cr_B", "charge": 1, "spin_S": "1", "method": "Every coupling is calculated by DFT, and not measured, in the plane-wave PAW program VASP 6.6.1 (a patched build), with the tensors as in Szász, Hornos, Marsman and Gali (Phys. Rev. B 88, 075202). Each is under its method's name: the screened hybrid HSE06; DD-PBE0, an unscreened hybrid with a share of 1/ε∞ = 0.224 of exact exchange (with ε∞ from r²SCAN in our DFT code); the meta-GGA r²SCAN; or the GGA PBEsol. With less exact exchange a trapped carrier tends to spread further. The cell has 216 sites, on r²SCAN's lattice from our DFT code, with the Γ point alone, a cutoff of 400 eV and the PAW files B, Cr_pv and N. The starting structure and the spin came from an earlier search over sites, shapes and spins, in r²SCAN and HSE06 in our DFT code. HSE06 relaxed it at that spin, aiming at forces under 0.05 eV/Å. Each method was then made self-consistent at that one structure and spin, from HSE06's orbitals. The contact term includes VASP's perturbative term for the core's polarisation at B, Cr and N, which VASP finds with a GGA's potential in every method. No zero-field splitting is given, since this method can't give one for spins on heavier atoms or on separate anions. The calculation is scalar-relativistic, with no spin–orbit coupling, and so has no g shift and no orbital term. It has no vibrations either. Nuclear spins, moments and abundances are from EasySpin's table, after Stone (IAEA INDC(NDS)-0658 and 0650).", "lab_check": "For transition-metal guests' own nuclei, the method missed its check against 28 measured couplings: HSE06's median error in a coupling's size was 39%, with 8 within 30%. DD-PBE0's was 39%, r²SCAN's 51% and PBEsol's 48%. Even the 16 d³ and d⁵ ions of V to Fe, which have little orbital moment, were all too small in size in HSE06, by 30 to 57%. The 5 d⁷ and d⁸ ions of Co, Ni and Cu, whose orbital term is left out, were all too large, by 15 to 216%. For nuclei other than transition-metal guests' own, the method passed its check against 73 measured couplings of 45 centres: HSE06's median error in a coupling's size was 7%, with 65 within 30%. DD-PBE0's was 7%, r²SCAN's 10% and PBEsol's 19%. HSE06's median error in 16 measured quadrupole couplings' sizes was 8%, and 58 of 71 centres had the point group of their source's model. Signs weren't checked, and many of the measured values were read from abstracts or from others' tables. Another 8 measured centres have no finished calculation.", "known_error": "In tests in HSE06 on a few centres, the largest coupling of the atom with the most spin changed by up to 7% in a cell twice as large (5 centres, in SiC, AlN, Si₃N₄ and HfO₂), by up to 3% with a higher cutoff and finer grids (9 centres), and by under 1% when relaxed further (10). In the first two of those tests, weaker couplings changed by up to 11% and 6%. All of those were at the Γ point. For five more centres in smaller cells of InGaZnO₄, In₂O₃ and ZnO, three of them at a mean-value point, the higher cutoff and finer grids changed none by over 4%. In narrower gaps the spin reaches further, and the errors are larger: for Se⁺ in Si, in PBEsol, 512 sites on a mesh changed the nearest Si's coupling by about 20%, and a weaker one by over a factor of two. Each PAW file was tested on a few small radicals or free ions, against all-electron X2C in PySCF in the same functional, with the coupling's operator by our own code. Each isotope below has VASP's error in a for the worst test with s-like spin, and for the worst with pure p or d spin, whose a comes from polarisation alone, where there was such a test. Those errors are percentages of the all-electron HSE06 value, and a positive one lies on the side away from zero. With p or d spin, much of r²SCAN's and PBEsol's difference from HSE06 in a is this error in the core's treatment, so b and the atoms' spins compare the functionals more fairly. The field gradients weren't tested in that way. Quadrupole couplings of B, Zn, Ga, Ge and In may be somewhat off. Searching 47 defects again, with three times the random moves, found a state that was over 0.1 eV lower at 5 of their 154 stable charges (3%), all in oxides.", "definitions": "Couplings are for H = S·A·I, with the state's whole spin S, and include the sign of the isotope's magnetic moment. The isotropic part a is the contact term. The axial part b is half of the dipolar principal value of largest size, so an axial tensor has a + 2b along its axis and a − b across it. At g = 2, 28.0 MHz splits a line by 1 mT. Vzz is the electric field gradient's principal value of largest size, and η is |Vxx − Vyy|/|Vzz|. In the methods other than HSE06, b and Vzz are from the principal values whose axes lie nearest to HSE06's. An atom's spin is the net spin, in electrons, of all the space that is nearer to it than to any other atom, so a vacancy's is shared among its neighbours. The parts by angular momentum are those within its PAW sphere, which misses much of a diffuse orbital and can take in some of a neighbour's. Places are in Å from the defect's middle. They and the axes are in the Cartesian frame of the primitive cell below. A small v is a vacancy.", "notes": ["For Cr in r²SCAN we replaced the core term by that atom's d spin times the ratio of the two in the other methods. ", "Spin lies in the d shell of Cr. Except in high-spin d⁵ and octahedral d³, the missing orbital term can change its couplings by up to a factor of three, or even their sign."], "structure_in_HSE06": {"in_words": "One Cr lies on a 4-fold site of B, with 4 N at 1.77 Å.", "atoms_as_element_x_y_z_spin": ["Cr 0.00 0.00 0.00 1.97", "N 1.02 -1.02 -1.02 -0.02", "N -1.02 1.02 -1.02 -0.02", "N 1.02 1.02 1.02 -0.02", "N -1.02 -1.02 1.02 -0.02"]}, "spin_on_all_atoms_by_element": {"HSE06": {"B": 0.14, "Cr": 1.97, "N": -0.1}, "DD-PBE0": {"B": 0.14, "Cr": 1.96, "N": -0.09}, "r²SCAN": {"B": 0.15, "Cr": 1.9, "N": -0.05}, "PBEsol": {"B": 0.16, "Cr": 1.84, "N": 0.01}}, "isotopes": {"⁵³Cr": {"I": "3/2", "γ/2π_MHz/T": -2.411, "Q_barn": -0.15, "natural_abundance_percent": 9.501, "tests_on_radicals": {"with pure d spin": {"all_electron_a_in_HSE06_MHz": 62.9, "VASP's_error_percent": {"HSE06": 1, "r²SCAN": 27, "PBEsol": 7}}}}, "¹¹B": {"I": "3/2", "γ/2π_MHz/T": 13.663, "Q_barn": 0.04059, "natural_abundance_percent": 80.1, "tests_on_radicals": {"with s-like spin": {"all_electron_a_in_HSE06_MHz": 375, "VASP's_error_percent": {"HSE06": 1, "r²SCAN": 2, "PBEsol": 4}}, "with pure p spin": {"all_electron_a_in_HSE06_MHz": -22.0, "VASP's_error_percent": {"HSE06": 99, "r²SCAN": -81, "PBEsol": 5}}, "VASP's_error_in_b_in_HSE06_percent": 2}}, "¹⁴N": {"I": "1", "γ/2π_MHz/T": 3.078, "Q_barn": 0.02044, "natural_abundance_percent": 99.632, "tests_on_radicals": {"with s-like spin": {"all_electron_a_in_HSE06_MHz": 127, "VASP's_error_percent": {"HSE06": 2, "r²SCAN": 13, "PBEsol": 5}}, "with pure p spin": {"all_electron_a_in_HSE06_MHz": 26.2, "VASP's_error_percent": {"HSE06": 6, "r²SCAN": 67, "PBEsol": 22}}, "VASP's_error_in_b_in_HSE06_percent": 3}}}, "about_the_shells": "No symmetry was imposed on the runs. The approximate point group has those of the crystal's operations that keep the nearby atoms within 0.07 Å (0.2 Å in a flexible network, if its bonds match), and the main spins and their couplings within 15%, in HSE06 or on a mesh if one was run. Spins and tensors are averaged over it, since the supercell and its k-point often have less symmetry than the defect. Where they split like nuclei by more than that, the group found is too low. A shell is the nuclei of one element that lie about as far from the defect's middle and whose principal values match within about 5% of the largest, by symmetry or by chance. Its values are their mean, and its place, neighbours and axis are those of one of them. Only the defect's own atoms, those with the most spin and the most strongly coupled are given, and none that lies nearly as close to the defect's image in the next cell. The values are for one frozen structure, whose spin can be gathered on fewer atoms than ESR finds. A real centre that hops or tunnels between like distortions shows their average, and one on another of the host's sites may differ.", "approximate_point_group": "Td", "shells": [{"nucleus": "⁵³Cr", "count": 1, "role": "the defect's own and the one with the most spin in HSE06", "place_Å": "0.00 0.00 0.00", "neighbours": "4 N at 1.77 Å", "spin_on_each_atom": {"HSE06": 1.97, "DD-PBE0": 1.955, "r²SCAN": 1.902, "PBEsol": 1.838}, "spin_in_its_sphere_in_HSE06": {"s": 0.018, "p": -0.005, "d": 1.983}, "isotropic_a_MHz": {"HSE06": 14.0, "DD-PBE0": 14.4, "r²SCAN": 9.15, "PBEsol": 16.5}, "core's_part_of_a_in_HSE06_MHz": 53.8, "axial_b_MHz": {"HSE06": 0.0, "DD-PBE0": 0.0, "r²SCAN": 0.0, "PBEsol": 0.0}, "principal_values_in_HSE06_MHz": [14.0, 14.0, 14.0], "quadrupole_coupling_eQVzz/h_MHz": {"HSE06": 0.0, "DD-PBE0": 0.0, "r²SCAN": 0.0, "PBEsol": 0.0}}, {"nucleus": "¹¹B", "count": 12, "place_Å": "1.85 -1.85 0.00", "from_the_nearest_atom_with_the_most_spin_Å": 2.62, "neighbours": "4 N at 1.54 to 1.57 Å", "spin_on_each_atom": {"HSE06": 0.011, "DD-PBE0": 0.011, "r²SCAN": 0.012, "PBEsol": 0.012}, "spin_in_its_sphere_in_HSE06": {"s": 0.003, "p": 0.008}, "isotropic_a_MHz": {"HSE06": 7.09, "DD-PBE0": 7.14, "r²SCAN": 8.25, "PBEsol": 7.74}, "core's_part_of_a_in_HSE06_MHz": -0.5, "axial_b_MHz": {"HSE06": 1.59, "DD-PBE0": 1.59, "r²SCAN": 1.59, "PBEsol": 1.59}, "principal_values_in_HSE06_MHz": [10.3, 5.58, 5.42], "axis_of_b_in_HSE06": "-0.70 0.70 -0.13", "quadrupole_coupling_eQVzz/h_MHz": {"HSE06": -0.43, "DD-PBE0": -0.43, "r²SCAN": -0.44, "PBEsol": -0.4}, "η_in_HSE06": 0.89}, {"nucleus": "¹⁴N", "count": 4, "place_Å": "1.02 -1.02 -1.02", "from_the_nearest_atom_with_the_most_spin_Å": 1.77, "neighbours": "3 B at 1.56 Å and 1 Cr at 1.77 Å", "spin_on_each_atom": {"HSE06": -0.019, "DD-PBE0": -0.016, "r²SCAN": -0.007, "PBEsol": 0.005}, "spin_in_its_sphere_in_HSE06": {"s": -0.004, "p": -0.034}, "isotropic_a_MHz": {"HSE06": -4.36, "DD-PBE0": -4.21, "r²SCAN": -3.39, "PBEsol": -3.29}, "core's_part_of_a_in_HSE06_MHz": 1.24, "axial_b_MHz": {"HSE06": -1.14, "DD-PBE0": -1.08, "r²SCAN": -0.89, "PBEsol": -0.79}, "principal_values_in_HSE06_MHz": [-6.64, -3.22, -3.22], "axis_of_b_in_HSE06": "0.58 -0.58 -0.58", "quadrupole_coupling_eQVzz/h_MHz": {"HSE06": -0.53, "DD-PBE0": -0.53, "r²SCAN": -0.55, "PBEsol": -0.55}, "η_in_HSE06": 0.0}, {"nucleus": "¹¹B", "count": 6, "place_Å": "0.00 -3.62 0.00", "from_the_nearest_atom_with_the_most_spin_Å": 3.62, "neighbours": "4 N at 1.56 to 1.57 Å", "spin_on_each_atom": {"HSE06": 0.0, "DD-PBE0": 0.0, "r²SCAN": 0.0, "PBEsol": 0.0}, "isotropic_a_MHz": {"HSE06": 0.18, "DD-PBE0": 0.18, "r²SCAN": 0.22, "PBEsol": 0.19}, "core's_part_of_a_in_HSE06_MHz": 0.0, "axial_b_MHz": {"HSE06": 0.58, "DD-PBE0": 0.58, "r²SCAN": 0.58, "PBEsol": 0.57}, "principal_values_in_HSE06_MHz": [1.35, -0.41, -0.4], "axis_of_b_in_HSE06": "0.00 1.00 0.00", "quadrupole_coupling_eQVzz/h_MHz": {"HSE06": -0.12, "DD-PBE0": -0.12, "r²SCAN": -0.12, "PBEsol": -0.11}}, {"nucleus": "¹¹B", "count": 12, "place_Å": "3.62 -1.81 -1.81", "from_the_nearest_atom_with_the_most_spin_Å": 4.44, "neighbours": "4 N at 1.55 to 1.57 Å", "spin_on_each_atom": {"HSE06": 0.0, "DD-PBE0": 0.0, "r²SCAN": 0.0, "PBEsol": 0.0}, "isotropic_a_MHz": {"HSE06": 0.16, "DD-PBE0": 0.16, "r²SCAN": 0.18, "PBEsol": 0.18}, "core's_part_of_a_in_HSE06_MHz": 0.0, "axial_b_MHz": {"HSE06": 0.28, "DD-PBE0": 0.28, "r²SCAN": 0.28, "PBEsol": 0.28}, "principal_values_in_HSE06_MHz": [0.71, -0.15, -0.09], "axis_of_b_in_HSE06": "0.86 -0.37 -0.37", "quadrupole_coupling_eQVzz/h_MHz": {"HSE06": -0.17, "DD-PBE0": -0.17, "r²SCAN": -0.17, "PBEsol": -0.16}}, {"nucleus": "¹¹B", "count": 12, "place_Å": "-3.62 -1.81 -1.81", "from_the_nearest_atom_with_the_most_spin_Å": 4.43, "neighbours": "4 N at 1.56 to 1.57 Å", "spin_on_each_atom": {"HSE06": 0.0, "DD-PBE0": 0.0, "r²SCAN": 0.0, "PBEsol": 0.0}, "isotropic_a_MHz": {"HSE06": -0.01, "DD-PBE0": -0.01, "r²SCAN": -0.03, "PBEsol": -0.02}, "core's_part_of_a_in_HSE06_MHz": 0.0, "axial_b_MHz": {"HSE06": 0.28, "DD-PBE0": 0.28, "r²SCAN": 0.27, "PBEsol": 0.27}, "principal_values_in_HSE06_MHz": [0.54, -0.32, -0.26], "axis_of_b_in_HSE06": "0.86 0.36 0.36", "quadrupole_coupling_eQVzz/h_MHz": {"HSE06": 0.17, "DD-PBE0": 0.17, "r²SCAN": 0.17, "PBEsol": 0.15}}], "agreement_between_methods": {"about": "Each is against HSE06. The overlap is 1 − Σ|s − s′|/Σ(|s| + |s′|) over all atoms, and is 1 where their spins are the same. The counts and the mean are over the shells above that have a principal value of 5 MHz or more in HSE06, and the mean is of the changes' sizes, in the principal value whose axis lies nearest to that of HSE06's largest. DD-PBE0 has nearly HSE06's share of exact exchange in this host, so their agreement is little test.", "DD-PBE0": {"overlap_of_the_atoms'_spins": 0.99, "shells_with_the_same_sign_of_a": "3 of 3", "same_strongest_shell": true, "mean_change_in_the_largest_principal_value_percent": 2}, "r²SCAN": {"overlap_of_the_atoms'_spins": 0.97, "shells_with_the_same_sign_of_a": "3 of 3", "same_strongest_shell": false, "mean_change_in_the_largest_principal_value_percent": 23}, "PBEsol": {"overlap_of_the_atoms'_spins": 0.94, "shells_with_the_same_sign_of_a": "3 of 3", "same_strongest_shell": true, "mean_change_in_the_largest_principal_value_percent": 17}}, "host_crystal": {"space_group": "F-43m", "primitive_cell_Å": ["1.8049 -1.8049 0.0000", "-1.8049 0.0000 -1.8049", "1.8049 1.8049 0.0000"], "supercell_matrix": [[-3, 0, 3], [-3, 0, -3], [-3, -6, -3]], "nearest_image_Å": 10.8}, "run_times": ["a rough start in PBEsol or PBEsol+U, an HSE06 relaxation, and the couplings in HSE06 and then in the three other methods, in VASP (216 atoms): 1,996 s on 16 vCPUs (Intel Xeon)."]}